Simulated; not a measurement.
{"formula": "SrCaMgSbAs", "space_group": "Cmc2_1", "property": "refractive index and optical absorption", "method": {"name": "r²SCAN+rVV10 by independent particles, moved to HSE06's gap, without excitons, local fields, phonons or spin–orbit coupling", "program": "dft", "known_error": "In our tests on 54 crystals with direct gaps over 1.2 eV, it missed the refractive index measured below the gap by 3% on average, while Abbe numbers were about a quarter too high, and absorption near the edge was often only half the measured."}, "notes": ["If p, d or f levels of Sb form a band edge, spin–orbit coupling mixes them, which can brighten a weak or forbidden transition, though not one that parity forbids, and can shrink the spread between polarisations.", "The onsets share the error of HSE06's gap. In our tests on 150 semiconductors to which it gave 1 to 4 eV, HSE06 missed the measured gap by 0.3 eV on average, and was up to about 1 eV too narrow in ionic ones.", "Coordinates of k are in the reciprocal axes of the conventional cell.", "The remaining notes are on the crystal's structure and ground state.", "Without spin–orbit coupling, a narrow gap in r²SCAN+rVV10 of a compound of Sb, Te, Hg or Tl can be too wide as well as too narrow."], "caution": "Some of these results are doubtful; see the notes after them.", "structure": {"cell": {"a": 4.539, "b": 17.746, "c": 7.073}, "sites": [["Sr", "4a", 0, 0.1913, 0], ["Ca", "4a", 0, 0.0207, 0.2808], ["Mg", "4a", 0, 0.4074, 0.1216], ["Sb", "4a", 0, 0.1713, 0.5107], ["As", "4a", 0, 0.4444, 0.4954]], "relaxed_in": "r²SCAN+rVV10", "starting_structure": "a calculated one from the Open Quantum Materials Database"}, "values": {"refractive_index_at_long_wavelengths": 2.89, "electronic_permittivity": 8.35, "refractive_index_at_589_nm": 3.43, "refractive_index_at_589_nm_by_polarisation": {"along a": 3.47, "along b": 3.49, "along c": 3.32}, "birefringence_at_long_wavelengths": 0.084, "birefringence_at_589_nm": 0.173, "abbe_number": null, "onset_of_direct_absorption_at_1_per_μm_eV": 1.98, "onset_above_band_gap_eV": 0.77, "onset_of_direct_absorption_at_10_per_μm_eV": 2.61, "direct_absorption_at_589_nm_per_μm": 1.5, "efficiency_of_an_ideal_solar_cell_0.5_μm_thick_by_direct_absorption_percent": 15.0}, "ground_state": {"method": "r²SCAN+rVV10", "program": "dft", "energy_above_hull_meV_per_atom": 0, "magnetic_order": "none"}, "notes_on_the_results": {"notes": ["Every transition is moved up by 0.25 eV, which makes the least direct gap 1.57 eV, as in HSE06. The band gap in HSE06 is 1.21 eV, and without phonons nothing is absorbed between the two.", "The transition across r²SCAN+rVV10's least direct gap, at a point near k = (0, 0.49, 0), is weak: its Kane energy 2|p|²/m is 0.15 eV, as a mean over polarisations (0.00 along a, 0.10 along b and 0.34 along c). The first transition at that point whose mean Kane energy is 1 eV or more lies 1.22 eV higher.", "Direct absorption that is under 1 per μm, but can still matter in a thick piece, begins at the least direct gap of 1.57 eV.", "Some polarisation reaches 1 per μm at 1.88 eV, and at 2.05 eV all of them do, a spread of 0.17 eV. By axis, it is first reached at 1.88 eV along a, 2.02 eV along b and 2.05 eV along c.", "Up to 9 eV, the mean ε₂, smoothed, has a peak of 15 at 3.7 eV.", "Light of 589 nm lies above the direct gap, so the index there is the real part of a complex one, which we haven't tested and which can change fast with the wavelength. The mean index rises by 0.6500 from 656 to 486 nm, for an Abbe number of 3.7, which doesn't count, since the crystal absorbs at or near those wavelengths.", "Sunlight (AM1.5G) offers 39.7 mA/cm² above the band gap of 1.21 eV, of which a film 500 nm thick on a mirror, with no reflection at its front, absorbs 18.2 by direct transitions. With only the radiative loss of a perfect absorber with that gap, a film's efficiency would be 15.0%. With so indirect a gap a real film also absorbs with a phonon's help, as silicon does, and could be far more efficient.", "Spin–orbit coupling, which is left out, narrows the least direct gap by 0.09 eV, and may move the onsets by as much."]}, "run_times": {"this_property": ["HSE06 single point with band energies (10 atoms, 48 k-points, bands at 2 k-points): 40 s on 16 vCPUs (AMD EPYC).", "r²SCAN+rVV10 single point with independent-particle optics, 2 runs (10 atoms, 144 k-points): 60 s (1 k-point for the optics, 37 empty bands) and 9.4 min (71 empty bands) on 4 vCPUs (AMD EPYC).", "Together these used 52 vCPU-minutes."]}}